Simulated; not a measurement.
{"material": "AlN with Mg on 8.33% of the cation sites and Si on 8.33% of the cation sites, as a (0001) film at -1% biaxial strain", "series": ["AlN with 4 Mg on cation sites and 4 X on cation sites, in a cell of 48 formula units, as a film at -1% strain: the element X changes", "AlN with 4 Mg on cation sites and 4 Si on cation sites, in a cell of 48 formula units, as a film: the strain changes", "AlN with 4 X on cation sites and 4 Si on cation sites, in a cell of 48 formula units, as a film at -1% strain: the element X changes", "AlN with n Mg on cation sites and n Si on cation sites, in a cell of 48 formula units, as a film at -1% strain: the number n changes"], "method": "Plane-wave PAW DFT in our DFT code, with static nuclei, in a neutral periodic cell of 48 formula units, Al40Mg4Si4N48. Structures were searched with the learned potential PET-MAD, which also proposed the steps, and relaxed on r²SCAN+rVV10's forces at the k-point (¼, ¼, ¼). Values in r²SCAN, PBEsol and LDA are each relaxed again in that functional, on its own lattice, and HSE06's are single points on the r²SCAN+rVV10 structures. Energies, gaps and charges are taken on four k-points that include Γ, after a search for lower electronic states, which also tries spin in the main method, and in the others if the gap is narrow. A gap is between the last filled and the first empty level there, a defect's included. The smooth cutoff is centred at 570 eV, or 510 eV in HSE06. The film is a bulk cell with no surfaces, whose plane is held at this strain from the same composition's stress-free wurtzite phase (positive is tensile). Its height is free. The cations are in one fixed quasi-random arrangement. Coordinations are Hoppe's effective ones, with their weighted bond lengths. The layered structure is the wurtzite's own cell, relaxed with each column's mean buckling held at zero, so it needn't be a minimum. Two cells' levels are lined up by the mean electrostatic potential at their N atoms. There is no vibrational, surface or interface energy.", "known_errors": ["The checks against measurements give mean differences, for r²SCAN+rVV10 unless another method is named. Our marks were set beforehand. A value's is in brackets, and changes between compositions or stresses have to be within 50% of their size, with 80% going the right way.", "The lattice constant a, against AlScN and GaScN films: 0.8% off on 13 values (mark 1%); the changes are 31% off; 9 of 9 go the right way. This met our marks.", "The ratio c/a, against AlScN, AlBN, GaScN and ZnMgO films: 0.9% off on 20 values (mark 1.5%); the changes are 33% off; 12 of 12 go the right way. This met our marks.", "The HSE06 gap, against AlScN, AlBN, AlYN and ZnMgO films: 12% off on 13 values (mark 10%); the changes are 39% off; 7 of 8 go the right way. This missed our marks.", "The dopant's share past which rock salt is lower than wurtzite, against where it first appears in films: 33% off on 4 values (mark 25%). This missed our marks. It's 49% against 35 to 40% in AlScN, 37% against 58% in ZnMgO, and 19% against 30% in AlCrN.", "Other dopants weren't checked, nor the effects of vacancies or strain.", "VASP's r²SCAN+rVV10 differs by 1% on 7 energies (of 339 meV per formula unit on average).", "In undoped crystals, on 33 energies (of 350 meV per formula unit on average), the differences from the RPA are 3% for r²SCAN+rVV10, 5% for r²SCAN, 9% for PBEsol, 6% for LDA and 4% for HSE06.", "A doped cell's stress-free phases are searched twice, the second time harder. So a lower form may remain.", "Another quasi-random arrangement of the dopants changed 36 energies between phases by 5% on average, and 27 meV per formula unit at most."], "energy_over_the_wurtzite_phase_meV_per_formula_unit": {"layered hexagonal (held flat)": {"r²SCAN+rVV10": 499.0, "r²SCAN": 503.0, "PBEsol": 459.3, "LDA": 468.1, "HSE06": 495.3, "methods_agree_on_the_sign": "yes"}}, "lowest_of_these": {"r²SCAN+rVV10": "wurtzite", "r²SCAN": "wurtzite", "PBEsol": "wurtzite", "LDA": "wurtzite", "HSE06": "wurtzite"}, "changes": {"from": "AlN with Mg on 8.33% of the cation sites and Si on 8.33% of the cation sites, as a (0001) film at 0% biaxial strain", "the layered hexagonal (held flat) phase's energy over the wurtzite phase's, in meV per formula unit": {"r²SCAN+rVV10": 78.4, "r²SCAN": 76.5, "PBEsol": 76.9, "LDA": 80.4, "HSE06": 77.6, "methods_agree_on_the_sign": "yes"}, "the wurtzite phase's gap, in eV": {"r²SCAN+rVV10": 0.14, "r²SCAN": 0.14, "PBEsol": 0.13, "LDA": 0.13, "HSE06": 0.15, "methods_agree_on_the_sign": "yes"}, "the wurtzite phase's last filled and first empty levels, in eV": {"HSE06": [-0.06, 0.09]}}, "phases": {"wurtzite": {"search": "PET-MAD relaxed 17 starts, of which 17 kept this phase, and r²SCAN+rVV10 refined 1.", "r²SCAN+rVV10": {"a_A": 3.078, "c_A": 5.011, "c_over_a": 1.628, "mean_u": 0.3789, "least_and_most_buckling_of_a_column_A": [0.51, 0.69], "volume_per_cation_site_A3": 20.56, "by_element": {"Al": {"coordination": 3.9, "bond_A": 1.876, "bader_charge_e": 2.5}, "Mg": {"coordination": 4.0, "bond_A": 2.012, "bader_charge_e": 1.69}, "Si": {"coordination": 3.9, "bond_A": 1.773, "bader_charge_e": 3.15}, "N": {"coordination": 3.8, "bond_A": 1.871, "bader_charge_e": -2.49}}, "mean_stress_in_the_plane_GPa": -4.9}, "r²SCAN": {"a_A": 3.082, "c_A": 5.018}, "PBEsol": {"a_A": 3.087, "c_A": 5.024}, "LDA": {"a_A": 3.063, "c_A": 4.984}, "gap_eV": {"r²SCAN+rVV10": 4.32, "r²SCAN": 4.33, "PBEsol": 3.6, "LDA": 3.85, "HSE06": 5.11}}, "layered hexagonal (held flat)": {"r²SCAN+rVV10": {"a_A": 3.078, "c_A": 4.475, "c_over_a": 1.454, "mean_u": 0.5, "least_and_most_buckling_of_a_column_A": [0.0, 0.0], "volume_per_cation_site_A3": 18.36, "by_element": {"Al": {"coordination": 3.4, "bond_A": 1.801, "bader_charge_e": 2.53}, "Mg": {"coordination": 3.7, "bond_A": 1.915, "bader_charge_e": 1.69}, "Si": {"coordination": 3.4, "bond_A": 1.711, "bader_charge_e": 3.19}, "N": {"coordination": 3.4, "bond_A": 1.798, "bader_charge_e": -2.51}}, "mean_stress_in_the_plane_GPa": -40.2}, "r²SCAN": {"a_A": 3.082, "c_A": 4.495}, "PBEsol": {"a_A": 3.087, "c_A": 4.468}, "LDA": {"a_A": 3.063, "c_A": 4.415}, "gap_eV": {"r²SCAN+rVV10": 3.92, "r²SCAN": 3.9, "PBEsol": 3.23, "LDA": 3.45, "HSE06": 4.62}, "last_filled_and_first_empty_levels'_shifts_from_the_wurtzite_phase_eV": {"HSE06": [1.23, 0.74]}}}, "r²SCAN+rVV10_structure_of_the_wurtzite_phase": {"cell_A": [[9.234, 0.0, 0.0], [0.0, 10.663, 0.0], [0.0, 0.0, 10.023]], "fractional_positions": {"Al": "0.9991 0.9989 0.9987; 0.1675 0.2492 0.9976; 0.0011 0.1668 0.2497; 0.1651 0.4142 0.2509; 0.0015 0.9995 0.5009; 0.1689 0.2490 0.5019; 0.9991 0.1672 0.7502; 0.1674 0.4159 0.7464; 0.0007 0.4990 0.9965; 0.1693 0.7496 0.9983; 0.9985 0.6653 0.2527; 0.1674 0.9179 0.2511; 0.0005 0.5015 0.5031; 0.1609 0.7520 0.5022; 0.0002 0.6679 0.7505; 0.1652 0.9171 0.7521; 0.3345 0.9979 0.9961; 0.5010 0.2519 0.9995; 0.3336 0.1664 0.2493; 0.4984 0.4161 0.2488; 0.4963 0.2487 0.5023; 0.3349 0.1636 0.7512; 0.3325 0.5013 0.0010; 0.4986 0.7468 0.9955; 0.5026 0.9196 0.2521; 0.5035 0.7517 0.5000; 0.5000 0.9153 0.7515; 0.8319 0.2527 0.9962; 0.6641 0.1670 0.2523; 0.6651 0.9996 0.5015; 0.8331 0.2476 0.5007; 0.6651 0.1676 0.7495; 0.8333 0.4177 0.7491; 0.6676 0.5006 0.9965; 0.8331 0.7505 0.9961; 0.8307 0.9199 0.2542; 0.6663 0.5006 0.5006; 0.8351 0.7523 0.5023; 0.6689 0.6678 0.7477; 0.8351 0.9170 0.7501", "Mg": "0.3329 0.0002 0.5020; 0.4998 0.4167 0.7497; 0.3334 0.6683 0.7482; 0.6674 0.0011 0.9963", "Si": "0.3331 0.6627 0.2516; 0.3309 0.4976 0.4995; 0.8355 0.4167 0.2521; 0.6692 0.6655 0.2538", "N": "0.9982 0.9994 0.1891; 0.1658 0.2517 0.1873; 0.0005 0.1688 0.4377; 0.1717 0.4221 0.4388; 0.9999 0.0031 0.6891; 0.1659 0.2492 0.6903; 0.9988 0.1679 0.9411; 0.1679 0.4172 0.9390; 0.9911 0.4953 0.1929; 0.1764 0.7421 0.1952; 0.9974 0.6639 0.4379; 0.1563 0.9102 0.4333; 0.0001 0.4996 0.6896; 0.1552 0.7553 0.6856; 0.0012 0.6649 0.9443; 0.1649 0.9154 0.9442; 0.3343 0.9981 0.1888; 0.5006 0.2525 0.1907; 0.3319 0.1783 0.4326; 0.4919 0.4243 0.4393; 0.3318 0.9978 0.7035; 0.4987 0.2402 0.6851; 0.3341 0.1677 0.9425; 0.4990 0.4206 0.9567; 0.3302 0.5072 0.1959; 0.5017 0.7347 0.1978; 0.3329 0.6572 0.4313; 0.5089 0.9098 0.4345; 0.3225 0.4961 0.6672; 0.5122 0.7527 0.6818; 0.3324 0.6642 0.9512; 0.4920 0.9077 0.9395; 0.6679 0.0021 0.1992; 0.8320 0.2626 0.1924; 0.6661 0.1698 0.4398; 0.8340 0.4165 0.4281; 0.6686 0.0003 0.6912; 0.8343 0.2525 0.6874; 0.6672 0.1798 0.9357; 0.8345 0.4195 0.9394; 0.6775 0.5046 0.1981; 0.8229 0.7451 0.1932; 0.6693 0.6646 0.4276; 0.8339 0.9170 0.4417; 0.6785 0.5056 0.6822; 0.8348 0.7499 0.6886; 0.6676 0.6655 0.9400; 0.8444 0.9102 0.9356"}}, "run_times": ["one phase's search with PET-MAD, and its r²SCAN+rVV10 relaxations in our DFT code, 2 runs (96 atoms): 131 to 219 s each on 8 vCPUs (AMD EPYC).", "one phase's r²SCAN+rVV10 relaxations in our DFT code as a clamped film, with starts and steps from PET-MAD (96 atoms): 206 s on 8 vCPUs (Intel Xeon).", "one route's r²SCAN+rVV10 relaxations and elastic bands in our DFT code, with starts and steps from PET-MAD (96 atoms): 591 s on 8 vCPUs (AMD EPYC 9755).", "r²SCAN+rVV10 single points in our DFT code, with a search for lower electronic states and Bader charges (96 atoms): 318 s on 8 vCPUs (AMD EPYC 9755).", "the phases, bands and saddle relaxed again in r²SCAN, in our DFT code, with steps from PET-MAD (96 atoms): 441 s on 8 vCPUs (AMD EPYC 9755).", "r²SCAN single points in our DFT code, with a search for lower electronic states (96 atoms): 71 s on 8 vCPUs (AMD EPYC 9755).", "the phases, bands and saddle relaxed again in PBEsol, in our DFT code, with steps from PET-MAD (96 atoms): 318 s on 8 vCPUs (AMD EPYC 9755).", "PBEsol single points in our DFT code, with a search for lower electronic states (96 atoms): 56 s on 8 vCPUs (AMD EPYC 9755).", "the phases, bands and saddle relaxed again in LDA, in our DFT code, with steps from PET-MAD (96 atoms): 272 s on 8 vCPUs (AMD EPYC 9755).", "LDA single points in our DFT code, with a search for lower electronic states (96 atoms): 45 s on 8 vCPUs (AMD EPYC 9755).", "HSE06 single points in our DFT code, with a search for lower electronic states (96 atoms): 24 s on one H100."]}